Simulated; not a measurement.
{"material": "amorphous SiO₂/largely crystalline HfO₂ with an oxide layer of 50% Gd and 50% Sm, at 3.6×10¹⁴ cations/cm²", "family": "thinner and thicker dipole layers between amorphous silica and largely crystalline hafnia", "design": {"dopant": "Sm", "codopant": "Gd", "share": 50, "cations": 4}, "added_cations_1e14_per_cm2": {"Gd": 1.81, "Sm": 1.81}, "method": "Learned potentials made this structure. NEP89 quenched the two films, and PET-MAD relaxed them, and then, with every mass set to 25 u, melted the middle of the stack at 5000 K, held it at 3200 K for 4.5 ps, cooled it to 1400 K in 9 ps and then to 100 K, and relaxed it. r²SCAN in VASP at 420 eV (PAW, Γ point, dipole correction) then relaxed it for up to 12 steps, towards 0.12 eV/Å. Atoms tagged 0 stayed where the potentials put them, and those tagged 2 moved as one body. A threshold shift is the vacuum step of a blank, which is the same stack with a layer of HfO₂, less this stack's. The learned potential is poor for open 4f shells, so it melted Y in place of Gd, and only the DFT relaxation tells the two apart. There Gd is trivalent, with its 4f electrons held in the core, so their levels are left out of the gap. The learned potential is poor for open 4f shells, so it melted Y in place of Sm, and only the DFT relaxation tells the two apart. There Sm is trivalent, with its 4f electrons held in the core, so their levels are left out of the gap. Our DFT code has no PAW file of Eu, Gd or Yb with 4f in the core, so VASP calculated these cells. The undoped ones are our DFT code's. The blank's layer has as many cations as this one. What HSE06 adds to the blank is taken from a blank with eight. No cell was tested for whether bonds still join the silica to the hafnia.", "check_against_measurements": "At this dose the method failed its check. With La, Al and Y, mean shifts from the blank were 0.165 V off, where predicting no shift gives 0.166, though the three came out in the measured order. From the stack with no layer, which wasn't the check's zero, they were 0.05 V off. The measured values were interpolated or scaled from other doses, and the other elements and quantities are unchecked at this one. Measured with Gd alone, in other stacks: about −0.35 V from a cap of unknown dose, though +0.11 V without the gate's silicon overlayer (Caraveo-Frescas et al., Applied Physics Letters, 2012). No measured shift was compared for Sm.", "limits": "There is no silicon channel, gate metal or fixed charge, and the layer was put at the interface by hand. The potentials have no explicit long-range electrostatics. PET-MAD's energies favour large dipoles more than r²SCAN's do, so it probably exaggerates differences between layers. The slab's free faces can set its gap. The melt's height is fixed by an assumed volume for each oxide, which the added thickness mostly repeats.", "note": "This is one small glass. Its step scatters from glass to glass by 0.6 to 1.2 V, depending on the layer, so only the mean of many is a prediction. A state's shares are of its weight inside VASP's PAW spheres, and another division would give other shares.", "caution": "Some of these results are doubtful; see the notes after them.", "zero_of_the_shifts": "The blank only adds HfO₂ to HfO₂, which should shift nothing, yet its vacuum step lies 0.21 ± 0.05 V from that of the stack with no layer, for an unknown cause. So the zero of these shifts is unsure by about that much, and those from the blank were mostly more negative than the measured ones.", "threshold_shift_of_all_cells_V": {"mean": -0.301, "standard_error": 0.076, "cells": 128, "mean_from_the_stack_with_no_layer": -0.088}, "r2SCAN": {"vacuum_step_hafnia_less_silica_eV": -0.429, "slab_gap_eV": 4.064, "highest_filled_state_shares": {"O": 0.94, "Si": 0.0, "Hf": 0.06, "Gd": 0.0, "Sm": 0.0}, "lowest_empty_state_shares": {"O": 0.23, "Si": 0.03, "Hf": 0.55, "Gd": 0.14, "Sm": 0.05}, "threshold_shift_V": -1.017, "largest_force_left_eV_per_angstrom": 0.197, "dopants": {"Gd": {"effective_coordination_number": 4.5, "oxygen_bond_angstrom": 2.285, "share_of_its_oxygens_on_Si": 0.5, "share_of_its_oxygens_on_Hf": 0.4}, "Sm": {"effective_coordination_number": 4.42, "oxygen_bond_angstrom": 2.254, "share_of_its_oxygens_on_Si": 0.56, "share_of_its_oxygens_on_Hf": 0.44}}, "Si_O_Si_bridges": 43, "oxygens_on_one_Si": 10, "O_O_bonds": 0}, "structure_from_the_learned_potentials": {"cell_angstrom": [10.5, 10.5, 28.0], "elements": "O Si O O O O Si O O O Si O O Si O O Si Si Si O O Si O O O Si Si O Si O O O Si O O Si Si O O Si O Si O Si O O O O Si Si O O Si O O Si O O Si O O O O O O O Si O O O Si O O O Hf O O O O O Hf O O Hf O O Hf O O O Hf O O O Hf O O O Hf O Hf O O O O O O O O O O O Hf O O Hf Hf Hf O O Hf O O Hf Hf Hf Hf Hf Hf Hf O O O Hf Hf Hf O O O O O O Hf O O Gd Sm Gd O O O O O Sm", "tags": "0100100010110011011101001011001101001001100010000001001000010111011011111122122211121122122121122121112221121222221121222221212221111111211112121111111111", "positions_angstrom": [[7.891, 5.193, 6.378], [9.389, 1.56, 10.556], [6.822, 0.282, 8.108], [1.609, 0.13, 8.058], [1.856, 2.092, 10.217], [0.536, 1.276, 5.936], [8.693, 3.921, 7.042], [8.406, 7.182, 8.079], [3.223, 9.601, 11.619], [0.491, 7.145, 7.971], [8.279, 5.032, 9.901], [7.881, 1.782, 9.946], [2.058, 3.404, 5.428], [9.74, 7.282, 9.018], [9.481, 6.152, 10.174], [7.015, 8.826, 9.963], [4.563, 2.6, 8.316], [2.292, 8.268, 11.379], [2.587, 5.067, 16.128], [6.829, 5.622, 9.48], [5.439, 8.671, 7.811], [9.8, 9.098, 11.309], [3.94, 5.146, 5.289], [1.858, 6.798, 5.698], [2.494, 4.921, 9.712], [4.308, 0.776, 5.988], [5.78, 5.912, 10.654], [0.778, 8.766, 11.859], [6.03, 9.64, 8.961], [7.02, 7.79, 5.905], [5.898, 9.437, 12.277], [4.824, 1.266, 12.234], [7.302, 1.797, 8.374], [9.825, 8.718, 9.743], [4.41, 7.724, 5.543], [0.564, 7.515, 6.375], [6.97, 8.458, 11.546], [9.622, 7.086, 5.747], [4.414, 2.258, 5.239], [2.748, 3.468, 10.485], [10.036, 2.561, 11.601], [1.221, 1.483, 8.86], [6.127, 2.892, 8.414], [3.434, 6.524, 6.025], [7.515, 8.78, 15.195], [3.928, 3.719, 7.362], [5.436, 10.142, 5.63], [4.317, 1.161, 7.579], [8.194, 6.815, 6.499], [3.628, 3.622, 5.773], [8.135, 2.38, 7.09], [2.77, 7.131, 12.352], [0.884, 2.815, 6.357], [3.536, 6.479, 7.635], [10.162, 1.259, 9.179], [1.424, 10.497, 6.436], [8.848, 4.271, 8.603], [2.868, 0.084, 5.7], [5.616, 8.594, 6.194], [7.984, 4.252, 11.257], [0.703, 9.109, 6.118], [6.397, 6.966, 11.739], [2.701, 3.726, 12.08], [4.982, 10.365, 9.944], [10.112, 3.799, 6.269], [4.133, 2.885, 9.843], [3.12, 6.378, 9.228], [1.507, 2.741, 7.873], [4.531, 6.625, 9.969], [8.508, 8.479, 12.077], [4.677, 10.339, 11.557], [2.251, 7.643, 9.848], [10.484, 9.683, 14.684], [4.763, 3.602, 14.142], [10.106, 0.6, 21.232], [8.358, 9.984, 20.945], [10.34, 0.44, 19.096], [6.606, 9.662, 22.756], [8.357, 7.26, 20.752], [8.353, 2.011, 20.745], [5.427, 8.976, 15.519], [8.107, 2.579, 13.525], [0.42, 8.507, 17.564], [4.855, 8.514, 22.334], [6.585, 0.617, 19.09], [6.509, 6.208, 19.024], [1.354, 8.516, 22.337], [1.354, 4.738, 20.947], [2.491, 5.288, 14.515], [4.855, 9.985, 20.942], [8.354, 3.262, 22.331], [1.955, 1.152, 13.828], [8.356, 4.735, 20.945], [2.873, 8.339, 18.494], [8.472, 0.435, 18.48], [3.106, 1.969, 22.701], [3.11, 7.22, 22.71], [8.308, 9.004, 18.228], [6.605, 5.849, 21.236], [5.328, 2.888, 17.668], [7.463, 6.556, 15.103], [10.012, 6.155, 19.106], [4.853, 4.737, 20.946], [6.602, 7.221, 22.704], [6.604, 1.97, 22.699], [2.884, 3.445, 16.076], [5.602, 7.064, 14.51], [4.851, 7.262, 20.75], [3.036, 5.862, 19.136], [4.853, 2.011, 20.745], [10.101, 1.968, 22.704], [1.354, 9.986, 20.944], [3.104, 0.6, 21.23], [1.352, 7.264, 20.755], [1.894, 0.276, 16.665], [5.172, 3.994, 16.102], [8.356, 8.514, 22.336], [9.255, 9.039, 16.185], [3.104, 9.662, 22.757], [1.351, 2.013, 20.747], [4.854, 3.262, 22.331], [10.107, 9.66, 22.76], [10.102, 7.218, 22.713], [1.594, 10.035, 18.422], [10.104, 5.852, 21.239], [1.335, 6.864, 18.518], [1.353, 3.264, 22.333], [6.607, 0.598, 21.229], [3.104, 5.852, 21.238], [4.89, 1.107, 18.205], [3.16, 0.605, 19.089], [1.38, 5.709, 16.923], [0.441, 3.252, 14.116], [8.282, 7.035, 18.604], [1.979, 10.031, 14.895], [4.59, 7.007, 18.582], [6.604, 4.41, 22.759], [3.573, 8.932, 14.779], [8.861, 0.488, 16.584], [5.518, 8.044, 17.21], [5.153, 0.23, 16.484], [10.104, 4.409, 22.761], [2.42, 3.124, 13.993], [3.103, 4.41, 22.761], [8.67, 6.098, 13.745], [6.188, 2.915, 12.457], [4.185, 5.966, 13.274], [9.912, 1.354, 13.655], [9.494, 0.199, 11.526], [4.069, 5.625, 16.714], [6.89, 4.834, 15.894], [8.743, 7.0, 16.649], [5.27, 4.763, 11.653], [9.421, 4.335, 12.911]]}, "structure_after_r2SCAN": {"cell_angstrom": [10.5, 10.5, 28.0], "elements": "O Si O O O O Si O O O Si O O Si O O Si Si Si O O Si O O O Si Si O Si O O O Si O O Si Si O O Si O Si O Si O O O O Si Si O O Si O O Si O O Si O O O O O O O Si O O O Si O O O Hf O O O O O Hf O O Hf O O Hf O O O Hf O O O Hf O O O Hf O Hf O O O O O O O O O O O Hf O O Hf Hf Hf O O Hf O O Hf Hf Hf Hf Hf Hf Hf O O O Hf Hf Hf O O O O O O Hf O O Gd Sm Gd O O O O O Sm", "tags": "0100100010110011011101001011001101001001100010000001001000010111011011111122122211121122122121122121112221121222221121222221212221111111211112121111111111", "positions_angstrom": [[7.891, 5.193, 6.378], [9.376, 1.536, 10.564], [6.822, 0.282, 8.108], [1.609, 0.13, 8.058], [1.875, 2.063, 10.214], [0.536, 1.276, 5.936], [8.693, 3.921, 7.042], [8.406, 7.182, 8.079], [3.27, 9.492, 11.653], [0.491, 7.145, 7.971], [8.308, 5.014, 9.923], [7.88, 1.786, 9.939], [2.058, 3.404, 5.428], [9.74, 7.282, 9.018], [9.516, 6.142, 10.173], [7.006, 8.813, 9.963], [4.563, 2.6, 8.316], [2.256, 8.23, 11.398], [2.562, 4.879, 16.187], [6.856, 5.618, 9.538], [5.439, 8.671, 7.811], [9.767, 9.091, 11.287], [3.94, 5.146, 5.289], [1.858, 6.798, 5.698], [2.453, 4.892, 9.723], [4.308, 0.776, 5.988], [5.777, 5.872, 10.696], [0.761, 8.828, 11.814], [6.03, 9.64, 8.961], [7.02, 7.79, 5.905], [5.932, 9.472, 12.272], [4.779, 1.264, 12.207], [7.302, 1.797, 8.374], [9.805, 8.724, 9.719], [4.41, 7.724, 5.543], [0.564, 7.515, 6.375], [6.956, 8.444, 11.549], [9.622, 7.086, 5.747], [4.414, 2.258, 5.239], [2.752, 3.444, 10.507], [10.069, 2.489, 11.622], [1.221, 1.483, 8.86], [6.127, 2.892, 8.414], [3.434, 6.524, 6.025], [7.467, 8.658, 15.36], [3.928, 3.719, 7.362], [5.436, 10.142, 5.63], [4.317, 1.161, 7.579], [8.194, 6.815, 6.499], [3.628, 3.622, 5.773], [8.135, 2.38, 7.09], [2.557, 7.047, 12.395], [0.884, 2.815, 6.357], [3.536, 6.479, 7.635], [10.164, 1.255, 9.188], [1.424, 10.497, 6.436], [8.848, 4.271, 8.603], [2.868, 0.084, 5.7], [5.616, 8.594, 6.194], [8.068, 4.214, 11.272], [0.703, 9.109, 6.118], [6.323, 6.981, 11.764], [2.689, 3.673, 12.106], [4.96, 10.344, 9.939], [10.112, 3.799, 6.269], [4.133, 2.892, 9.837], [3.103, 6.342, 9.229], [1.507, 2.741, 7.873], [4.509, 6.533, 9.993], [8.504, 8.408, 12.05], [4.673, 10.32, 11.558], [2.258, 7.62, 9.858], [10.472, 9.514, 14.786], [4.757, 3.45, 14.201], [10.071, 0.306, 21.279], [8.323, 9.69, 20.992], [10.306, 0.167, 19.178], [6.571, 9.368, 22.804], [8.322, 6.966, 20.8], [8.318, 1.717, 20.793], [5.384, 8.86, 15.682], [8.19, 2.597, 13.595], [0.402, 8.282, 17.653], [4.82, 8.221, 22.381], [6.536, 0.359, 19.165], [6.488, 5.995, 19.077], [1.32, 8.222, 22.385], [1.319, 4.444, 20.995], [2.446, 5.12, 14.577], [4.82, 9.691, 20.99], [8.32, 2.968, 22.379], [2.048, 1.007, 13.944], [8.321, 4.442, 20.992], [2.828, 8.096, 18.602], [8.437, 0.23, 18.59], [3.071, 1.675, 22.748], [3.075, 6.926, 22.757], [8.318, 8.794, 18.325], [6.57, 5.555, 21.284], [5.311, 2.736, 17.771], [7.403, 6.441, 15.217], [9.976, 5.914, 19.163], [4.818, 4.443, 20.993], [6.567, 6.927, 22.752], [6.569, 1.676, 22.746], [2.893, 3.262, 16.107], [5.584, 7.026, 14.601], [4.816, 6.968, 20.797], [3.004, 5.62, 19.195], [4.818, 1.717, 20.792], [10.067, 1.674, 22.751], [1.32, 9.692, 20.992], [3.07, 0.306, 21.278], [1.317, 6.97, 20.802], [1.846, 0.07, 16.767], [5.145, 3.808, 16.189], [8.322, 8.22, 22.383], [9.242, 8.879, 16.298], [3.069, 9.368, 22.805], [1.317, 1.719, 20.795], [4.819, 2.968, 22.378], [10.072, 9.367, 22.808], [10.068, 6.925, 22.761], [1.564, 9.798, 18.512], [10.07, 5.558, 21.286], [1.3, 6.632, 18.599], [1.318, 2.97, 22.381], [6.572, 0.304, 21.277], [3.069, 5.558, 21.285], [4.854, 0.97, 18.363], [3.129, 0.356, 19.16], [1.356, 5.512, 16.983], [0.538, 3.117, 14.145], [8.263, 6.823, 18.669], [1.944, 9.879, 14.993], [4.553, 6.774, 18.664], [6.569, 4.116, 22.806], [3.526, 8.754, 14.929], [8.844, 0.308, 16.71], [5.456, 7.889, 17.335], [5.08, 0.115, 16.616], [10.069, 4.115, 22.808], [2.519, 2.952, 14.017], [3.068, 4.116, 22.808], [8.515, 5.983, 13.784], [6.258, 2.875, 12.532], [4.13, 5.955, 13.338], [9.898, 1.3, 13.726], [9.389, 0.165, 11.506], [4.043, 5.444, 16.765], [6.803, 4.731, 15.996], [8.73, 6.833, 16.714], [5.309, 4.708, 11.694], [9.659, 4.418, 12.89]]}, "notes_on_the_results": {"known_limit": "Where our DFT code holds a lanthanide's 4f shell in the core, it uses pslibrary's PAW files with an added f projector. That projector was set by agreement with VASP, so a repeat in VASP isn't wholly independent. "}, "run_times": ["melt and quench of 2 cells with the learned potential PET-MAD, 64 runs (154 atoms): 2,703 to 4,880 s each on 4 vCPUs (AMD EPYC).", "r²SCAN relaxation in VASP, 128 runs (154 atoms): 825 to 3,685 s each on 16 vCPUs (AMD EPYC, Intel Xeon).", "HSE06 single point in VASP, 4 runs (154 atoms): 1,452 to 1,565 s each on 16 vCPUs (AMD EPYC)."]}